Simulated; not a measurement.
{"formula": "CuNpCl6", "space_group": "C2/m", "property": "relaxed structure and formation energy", "method": {"name": "r²SCAN+rVV10", "program": "dft", "known_error": "On compounds of Pa to Cm in our tests, with or without rVV10, it missed over 50 measured formation enthalpies by 0.07 to 0.08 eV per atom and 147 volumes by 2.2% on average."}, "notes": ["A learned potential took the relaxation's first steps, and DFT finished it. No distortion of lower symmetry was looked for, except any that an order of spins or orbitals brings, so the crystal may be unstable against one.", "The values with spin–orbit coupling rest on a further run, with no atom moved and the spins started along c. All the others leave it out. With Pa to Cm we haven't tested the coupling's effect on the formation energy against measurement, and it can differ much between functionals and between programs.", "The hull is built from a list of measured and predicted phases of these elements, in the same method. Most of those were relaxed by a learned potential and then loosely by DFT, which in a few left the potential's cell as it was.", "In our tests the cohesive energies of 22 transition metals missed by 0.4 eV per atom on average, and a compound carries its elements' errors in proportion.", "In our tests the cohesive energies of Th to Cm missed by up to 1 eV per atom.", "A label such as Cl1 counts that element's sites, in the structure's order.", "The formation energy is relative to fcc Cu, α-Np and Cl₂ molecules.", "Our list of phases has no other structure of this formula, so none was compared.", "r²SCAN binds monovalent Cu in halides too weakly against divalent Cu and the metal, by 0.3 to 0.5 eV for each Cu atom in our tests against measurement. So it makes the real CuCl, CuBr and CuI unstable, and halides with less Cu too stable.", "A partly filled 5f shell has several states in r²SCAN, and a calculation can end in one that is up to 0.1 eV per atom above the lowest, with another gap and another ranking of the magnetic orders.", "The moments on neptunium are the spins alone, without the orbital moment, which opposes the spin and is usually as large or larger. The real moments on neptunium, and their order, may be quite different, or they may vanish.", "Neptunium has no stable isotope, so this crystal is radioactive.", "With spin–orbit coupling a gap in r²SCAN+rVV10 is usually too narrow, so it needn't be nearer the real one than the gap without.", "r²SCAN+rVV10 can choose the wrong magnetic order, or give one to a crystal that really has none."], "values": {"formation_energy_eV_per_atom": -1.637, "energy_above_hull_meV_per_atom": 31, "cohesive_energy_eV_per_atom": 3.75, "band_gap_eV": 0.75, "gap_is_direct": false, "least_direct_gap_eV": 0.82, "density_g_per_cm3": 4.16, "volume_Å3_per_atom": 25.59, "magnetic_order": "ferrimagnetic", "kind_of_order_is_decided_in_this_method": true, "net_moment_μB_per_formula_unit": 2.0, "formation_energy_with_spin_orbit_eV_per_atom": -1.634, "band_gap_with_spin_orbit_eV": 0.63, "dimensions_of_bonding": 2, "is_polar": false, "nearest_neighbours_Å": {"Cu–Cl": 2.32, "Np–Cl": 2.53}, "neighbours": {"Cu": "6 Cl (4 at 2.32 and 2 at 2.76 Å) [CuCl₆ octahedron, uneven bonds]", "Np": "6 Cl (2 at 2.53 and 4 at 2.64 Å) [NpCl₆ octahedron, angles 79 to 101°]", "Cl1": "1 Np at 2.53 Å and 1 Cu at 2.76 Å", "Cl2": "1 Cu at 2.32 Å and 1 Np at 2.64 Å"}, "shortest_distances_of_other_pairs_Å": {"Cu–Np": 3.64}, "lowest_mixture_of_other_formulas": [{"formula": "NpCl4", "space_group": "I4_1/a", "share_of_atoms": 0.625, "formation_energy_eV_per_atom": -2.186, "structure_is_by_analogy": true}, {"formula": "CuCl2", "space_group": "C2/m", "share_of_atoms": 0.375, "formation_energy_eV_per_atom": -0.804, "structure_is_from": "the Materials Project"}], "energy_above_that_mixture_meV_per_atom": 31}, "structure": {"cell": {"a": 6.425, "b": 10.627, "c": 6.425, "beta": 111.05}, "sites": [["Cu", "2a", 0, 0, 0], ["Np", "2d", 0, 0.5, 0.5], ["Cl", "4i", 0.2648, 0, 0.743], ["Cl", "8j", 0.2157, 0.1585, 0.2243]], "relaxed_in": "r²SCAN+rVV10", "before_relaxation": {"source": "a calculated one from the Alexandria database", "space_group": "C2/m", "cell": {"a": 6.606, "b": 12.104, "c": 6.604, "beta": 114.75}, "sites": [["Cu", "2a", 0, 0, 0], ["Np", "2d", 0, 0.5, 0.5], ["Cl", "4i", 0.2759, 0, 0.7254], ["Cl", "8j", 0.23, 0.144, 0.2315]]}}, "notes_on_the_results": {"notes": ["Through its 6 Cl, Cu shares edges with 2 Np, and corners with 2 Np. Through its 6 Cl, Np shares edges with 2 Cu, and corners with 2 Cu.", "The strongest bonds, judged by their lengths, form layers, and the shortest contact between those is Cl–Cl at 3.63 Å.", "The NpCl₄ in the mixture lies 5 meV per atom below a measured form, which is in space group I4_1/amd (COD 4031207).", "The band gap is indirect, from the zone-boundary point k = (0.5, 0.5, −0.5) to a point near k = (0.08, 0.58, 0.42). Both edges of the gap belong to the majority spin. The least direct gap within one spin lies at the zone-boundary point k = (0.5, 0.5, −0.5). r²SCAN puts the filled 5f levels of neptunium too high and the empty ones too low, so the real gap may be much wider than r²SCAN's, as it was by 1.5 to 2 eV in our tests of three dioxides. Here k is in the reciprocal axes of the conventional cell."]}, "run_times": {"relaxation_and_ground_state": ["The learned potential PET-OMat, first guess at the structure, which DFT may not use (8 atoms): 8 s on 4 vCPUs (Intel Xeon).", "r²SCAN+rVV10 single point, 8 runs (8 atoms): from 23 s (63 k-points, light settings) to 64 s (40 k-points, spin-polarised) on 4 vCPUs, summing to 5.2 min.", "r²SCAN+rVV10 single point, 12 runs (spin-polarised): from 21 s (16 atoms, 32 k-points, light settings) to 5.4 min (32 atoms, 16 k-points, light settings) on 16 vCPUs, summing to 14 min.", "r²SCAN+rVV10 relaxation, 4 runs (spin-polarised): from 43 s (8 atoms, 192 k-points, 2 steps) to 2.5 min (8 atoms, 100 k-points, 13 steps) on 16 vCPUs, summing to 5.4 min.", "r²SCAN+rVV10 single point with band energies, 2 runs (8 atoms, 192 k-points, spin-polarised): 47 s (bands at 187 k-points) and 55 s (bands at 60 k-points) on 16 vCPUs (Intel Xeon).", "r²SCAN+rVV10 single point with band energies (8 atoms, 63 k-points, bands at 17 k-points, spin-polarised): 69 s on 4 vCPUs (AMD EPYC).", "r²SCAN+rVV10+SOC single point with band energies, 2 runs (8 atoms, 63 k-points): 55 s (bands at 17 k-points) and 2.6 min (with a search for the band edges over many further k-points) on 16 vCPUs (AMD EPYC).", "Together these used 7.0 vCPU-hours."]}}